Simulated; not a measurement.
{"formula": "NaMg4(AsO4)3", "space_group": "I-42d", "property": "elastic stiffness", "method": {"name": "r²SCAN, from the stresses under strains of about 1% with the atoms relaxed, at 0 K", "program": "dft", "known_error": "In our tests of r²SCAN on semiconductors and insulators without moments, the bulk modulus was typically 6% from the measured one (167 crystals), and the shear modulus 4%, mostly too high (57)."}, "notes": ["The constants are the independent ones, in Voigt's notation, with x along a and y in the plane of a and b.", "The first three moduli are a polycrystal's, as Hill's means of Reuss's and Voigt's bounds, and they give the sound speeds and the Debye temperature. The hydrostatic bulk modulus is a single crystal's, in the limit of zero pressure. The minimum conductivity is Cahill's estimate of what vibrations alone would carry in the same solid fully disordered, at high temperature, and isn't the crystal's.", "An elastically stable crystal can still have unstable vibrations.", "The remaining notes are on the crystal's structure and ground state.", "The gap in r²SCAN is typically 20 to 30% too narrow, by our tests."], "structure": {"cell": {"a": 6.81, "c": 19.163}, "sites": [["Na", "4a", 0, 0, 0], ["Mg", "8c", 0, 0, 0.2708], ["Mg", "8d", 0.2572, 0.25, 0.125], ["As", "4b", 0, 0, 0.5], ["As", "8d", 0.845, 0.25, 0.125], ["O", "16e", 0.0077, 0.2034, 0.1906], ["O", "16e", 0.0461, 0.224, 0.3491], ["O", "16e", 0.0579, 0.2068, 0.5441]], "relaxed_in": "r²SCAN", "starting_structure": "a measured one from the Crystallography Open Database"}, "values": {"bulk_modulus_GPa": 122, "shear_modulus_GPa": 65.3, "young_modulus_GPa": 166, "poisson_ratio": 0.27, "elastically_stable": true, "elastic_constants_GPa": {"C11": 221, "C12": 85.2, "C13": 84.7, "C33": 158, "C44": 73.6, "C66": 69.9}, "density_g_per_cm3": 4.01, "hydrostatic_bulk_modulus_GPa": 120, "bulk_modulus_bounds_GPa": [120, 123], "shear_modulus_bounds_GPa": [64.2, 66.5], "universal_anisotropy_index": 0.2, "bulk_over_shear_modulus": 1.86, "young_moduli_along_x_y_z_GPa": [167, 167, 111], "linear_compressibilities_along_x_y_z_per_TPa": [2.15, 2.15, 4.04], "longitudinal_sound_speed_km_per_s": 7.21, "transverse_sound_speed_km_per_s": 4.03, "mean_sound_speed_km_per_s": 4.49, "debye_temperature_K": 599, "minimum_lattice_thermal_conductivity_W_per_m_K": 1.7}, "ground_state": {"method": "r²SCAN", "program": "dft", "energy_above_hull_meV_per_atom": 0, "magnetic_order": "none"}, "run_times": {"this_property": ["r²SCAN relaxation in a fixed cell for the elastic constants, 5 runs (40 atoms, 36 k-points): from 8 s (2 steps) to 71 s (5 steps) on 16 vCPUs, summing to 3.6 min."]}}